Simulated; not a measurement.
{"step": "SiCl3N(C(CH3)(NCH3))(CH3)* → Me-amd* + SiCl3*", "abbreviations": {"Me-amd": "N,N'-dimethylacetamidinate, C4H9N2"}, "face": "CoSi₂(111)", "about": "Part of a network of reactions for the thermal atomic layer deposition of CoSi2 on itself. The slab was cut from the crystal at rev-vdW-DF2's lattice (a = 5.349 Å), and is 10.7 Å thick, with its lowest 50% of atoms held and Si outermost. In rev-vdW-DF2 it had the lowest surface energy of 18 endings of 9 low-index faces that aren't polar, each in its smallest cell, at chemical potentials midway between those of the film's equilibria with its two neighbouring solids. In rev-vdW-DF2's tests of this slab with Cl, CO and an adatom, a finer k-mesh than the energies' moved an energy of adsorption by up to 0.02 eV (1.6%), a wider cell (where the site was the same) by 0.01 eV (1.2%), and more held layers by 0.09 eV (7.5%), where the percentages are of those energies' mean size.", "method": "Plane-wave PAW DFT in our DFT code. rev-vdW-DF2 made the structures and vibrations, from starts that learned potentials proposed, and r²SCAN+rVV10, optB88-vdW and RPBE are single points on those structures. optB88-vdW is close kin to rev-vdW-DF2, so their agreement shows little, and RPBE has no dispersion, so it binds large fragments too weakly. A star marks what is adsorbed. Each fragment is alone in its cell on a clean face, where a film that grows is crowded and rough. Energies are electronic, with no zero-point energy unless they say so. The slab is Co48Si96, with its lowest 72 atoms held, in a cell of 1.49 nm² by 30 Å, with a dipole correction. Its k-mesh is 2×2 shifted for structures and 3×3 shifted for energies, which are extrapolated from a Gaussian smearing of 0.2 eV. Each energy had a search for lower electronic states. rev-vdW-DF2's also tested for a magnet, and the other methods have spin only where it found one. Wavenumbers are with the slab held still, so by the reduced mass the stretch of a bond to one of its atoms is too low, by up to about half where that atom is much the lighter. Reactants and products are each at their lowest found, and apart, from runs that aren't among those timed here. For a metal complex that any cycle doses, a whole silane, H2, O2, O3 and N2O, that is only among the forms in which it lands from the gas. Free molecules and solids were relaxed in rev-vdW-DF2 too, in cells and meshes of their own, and each method has one cutoff for them and the slab. Atoms count as bonded within 1.22 times the sum of their covalent radii plus 0.1 Å, and hollows of different stacking aren't told apart.", "search": "The learned potential PET-MAD began 36 scans and 80 guesses with the bonds half made, and refined the lowest. Another learned potential climbed from 32 copies of the lowest tops. DFT tried 1 of the lowest paths, and a lower one may exist. Moves between sites and conformers are taken to be faster than the step. One calculator jumped between all these structures, which is the likely cause of any warning on its trajectory's energy.", "known_errors": ["Against 15 barriers of small molecules on Ru, Rh, Ir and NiAl, derived from measurements (three are those of functionals that match molecular beams, one of them RPBE), the mean absolute error was 0.41 eV (46% of the mean size) in rev-vdW-DF2, 0.50 (55%) in r²SCAN+rVV10, 0.35 (39%) in optB88-vdW and 0.16 (18%) in RPBE. On average rev-vdW-DF2 put the 7 from the gas 0.56 eV (77%) too low, the 5 splittings on the surface 0.29 eV (31%) too low and the 3 recombinations 0.28 eV (22%) too high. In rev-vdW-DF2, 29 differences between them of over 0.2 eV (0.87 on average) were 58% off, and 86% had the right sign. So rev-vdW-DF2 missed our pass mark (0.2 eV and 25%, with differences under 50% off and 85% right in sign). RPBE met it. Trends between faces are barely tested. No measured case had a halogen, a precursor or a large ligand, or was on Mo or a silicide.", "A random 162 steps were searched again on PET-MAD alone, about three times as hard and from another seed. In rev-vdW-DF2 its top was over 0.1 eV lower (about 14% of a typical barrier) in 24, and that much higher in 11. Only 10 of the lower ones were converged saddles that lead to the products, and those were at most 0.5 eV lower.", "As a test of the program alone, VASP made r²SCAN+rVV10 single points on the same structures for 1099 steps of smaller fragments without spin. Its barriers differed from our DFT code's by a mean 0.004 eV (0.6% of their mean size), and by at most 0.03."], "outcome": "On the lowest proposed path DFT couldn't converge this step's saddle, so the barrier is only an estimate, which may be too high or too low. The top is no stationary point: DFT relaxed it with its reacting coordinates held where PET-MAD's path was highest, and with springs on any other bond within the adsorbate that was about to part. ", "reaction_energy_eV": {"rev-vdW-DF2": -1.29, "r²SCAN+rVV10": -1.44, "optB88-vdW": -1.17, "RPBE": -1.57, "range": "0.40 eV, 29% of their mean size (0.27 eV without RPBE)", "signs": "agree"}, "in_rev-vdW-DF2": {"apart": {"SiCl3N(C(CH3)(NCH3))(CH3)*": "N to 1 Co and 1 Si; C to 1 Si", "Me-amd*": "N to 1 Co; N to 1 Si", "SiCl3*": "Si to 1 Co"}, "at_the_top": {"bonds_to_the_slab_Å": {"N5–Si(s)": [1.76], "Si16–Si(s)": [2.41], "Cl18–Si(s)": [2.6]}, "own_bonds_Å": {"C1–N5": 1.46, "N5–C6": 1.44, "C6–C7": 1.5, "C6–N11": 1.28, "N11–C12": 1.44, "Si16–Cl17": 2.07, "Si16–Cl18": 2.19, "Si16–Cl19": 2.07}, "bader_charge_e": -1.02, "bader_charges_e": {"C1": 0.32, "N5": -1.39, "C6": 0.99, "C7": 0.02, "N11": -1.11, "C12": 0.34, "Si16": 1.8, "Cl17": -0.72, "Cl18": -0.68, "Cl19": -0.72}, "work_function_eV": {"clean": 5.15, "with_it": 4.99}, "largest_move_of_a_slab_atom_Å": 0.18, "wavenumbers_cm-1": "22 34 38 48 71 73 87 104 110 117 132 141 158 160 175 184 204 249 270 289 329 368 382 466 477 532 580 620 812 927 1001 1045 1058 1076 1077 1104 1133 1186 1347 1357 1386 1401 1408 1416 1423 1426 1432 1634 2868 2887 2926 2941 2949 2967 2993 3004 3074"}}, "notes": ["SiCl3N(C(CH3)(NCH3))(CH3)* is taken as it lands from the gas, with no full bond from its Si to the slab. A form with one may be much lower, and may be the one in which it lands on another face.", "Whatever has over nine atoms other than H is in a wider cell than the rest. Each energy is taken against its own cell's clean slab.", "In RPBE the reactant lies above the free molecule at this structure, so that method's rates here mean little."], "run_times": ["a search for a fragment's poses with the learned potential PET-MAD (163 atoms): 2,315 s on 16 vCPUs (AMD EPYC).", "a search for a step's saddles with the learned potential PET-MAD (163 atoms): 10,022 s on 16 vCPUs (AMD EPYC).", "rev-vdW-DF2 search for a saddle and its ends in our DFT code, with the learned potential PET-MAD choosing the steps (163 atoms): 9,023 s on 16 vCPUs (AMD EPYC).", "rev-vdW-DF2 relaxation of a slab in our DFT code (144 atoms): 66 s on 16 vCPUs (AMD EPYC).", "rev-vdW-DF2 single point on a slab in our DFT code, with a search for lower electronic states, 3 runs (144 to 163 atoms): 41 to 952 s each on 16 vCPUs (AMD EPYC, Intel Xeon).", "r²SCAN+rVV10 single point on a slab in our DFT code, with a search for lower electronic states, 2 runs (144 to 163 atoms): 256 to 1,164 s each on 16 vCPUs (AMD EPYC, Intel Xeon).", "optB88-vdW single point on a slab in our DFT code, with a search for lower electronic states, 2 runs (144 to 163 atoms): 76 to 90 s each on 16 vCPUs (AMD EPYC).", "RPBE single point on a slab in our DFT code, with a search for lower electronic states, 2 runs (144 to 163 atoms): 65 to 100 s each on 16 vCPUs (AMD EPYC, Intel Xeon).", "searches for saddles and their ends with a learned potential, and not DFT (163 atoms): 35 s on one shared H100.", "rev-vdW-DF2 force constants of an adsorbate by finite differences in our DFT code, 4 runs (163 atoms): 891 to 1,209 s each on 16 vCPUs (AMD EPYC, Intel Xeon)."]}